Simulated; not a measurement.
{"formula": "MnCo2", "space_group": "I4/mmm", "property": "orbital make-up of the electronic states", "method": {"name": "r²SCAN, with Löwdin's projections of the states", "program": "our DFT code", "known_error": "In our tests on 61 crystals, our DFT code and VASP agreed within 0.05 eV on a centre and 1 point on a share nine times in ten, but another choice of orbitals often changes a share by 10 to 60% of itself, and typically moves a centre by 0.1 eV, or by 0.3 for an early metal's d and 0.7 for a metal's p."}, "notes": ["Our DFT code projects the states on free atoms' orbitals, made orthogonal by Löwdin's method, and our own script averages over energy, so counts and shares are approximate.", "A shell's centre is the mean energy of the middle 80% of its filled states, over all its element's atoms, and its marks are the means around their 10% and 90% points. Its count includes its share of the bonds, so a formally empty shell has one too.", "Energies are from the Fermi level, and states are counted down to −12 eV. A shell may have gaps between its marks, so its centre is a mean and needn't be a level. Weight in a distant band can pull a mark far out, and the centre too.", "Densities of states are of both spins, and are converged to about 5%, except beside narrow peaks and in dips. Those at the Fermi level are averaged over about 0.1 eV, so beside a steep edge they take in its tail.", "The rest of the states lies in shells that aren't named, such as most elements' outer s, or in no orbital, as between the atoms. Most metals' empty p shells aren't projected on, so their neighbours' counts and shares take in part of that weight.", "The remaining notes are on the crystal's structure and ground state.", "r²SCAN puts the magnetic metals Cr, Fe and Co too low in energy beside many of their compounds, so one that has been made can seem unstable, most of all where that element is among its competing phases.", "r²SCAN can give a metal moments that are too large, or that the real one lacks, and can choose the wrong order.", "r²SCAN's large moments on Mn made several metals' volumes over 5% too large in our tests."], "caution": "The crystal's structure or ground state is in some doubt; see the notes after the results.", "structure": {"cell": {"a": 2.853, "c": 8.674}, "sites": [["Mn", "2a", 0, 0, 0], ["Co", "4e", 0, 0, 0.3243]], "relaxed_in": "r²SCAN", "starting_structure": "a calculated one from the Alexandria database"}, "values": {"filled_shells": {"Mn 3d": {"electrons_per_atom": 5.8, "centre_eV": -2.19, "lower_mark_eV": -4.4, "upper_mark_eV": -0.9}, "Co 3d": {"electrons_per_atom": 7.7, "centre_eV": -2.76, "lower_mark_eV": -4.7, "upper_mark_eV": -1.1}}, "states_at_the_fermi_level_per_eV_per_atom": 0.34, "mean_states_per_eV_per_atom_in_ranges_from_the_fermi_level": {"−1.5 to 0 eV": 1.18, "−0.3 to 0 eV": 0.45, "0 to 0.3 eV": 0.38, "0 to 1.5 eV": 0.7}, "shares_at_the_fermi_level_percent": {"Co 3d": 63, "Mn 3d": 17, "the rest": 19}, "states_at_the_fermi_level_per_eV_per_atom_of_its_element": {"Mn 3d": 0.17, "Co 3d": 0.32}}, "ground_state": {"method": "r²SCAN", "program": "our DFT code", "energy_above_hull_meV_per_atom": 13, "magnetic_order": "ferromagnetic"}, "notes_on_the_results": {"notes": ["Within 1.5 eV of the Fermi level the density of states, per eV and atom and averaged over about 0.1 eV, is highest (2.19) at −1.30 eV. It stays above half of that from −2.88 to −0.73 eV, which reaches beyond those 1.5 eV. Within 1.5 eV of the Fermi level it is lowest (0.33) at +0.05 eV.", "The remaining notes are on the crystal's structure and ground state.", "The crystal's relaxation moved far from the starting structure.", "The crystal lies 13 meV per atom above another structure of this formula, one from our own calculations in space group Cmmm."]}, "run_times": {"this_property": ["Our DFT code, r²SCAN single point with density of states (3 atoms, 13×13×13 k-mesh, 24×24×24 k-mesh for the density of states, spin-polarised): 26 s on 16 vCPUs (Intel Xeon)."]}}